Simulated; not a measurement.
{"formula": "Zr2MnAg", "space_group": "P4/mmm", "property": "magnetic ordering temperature, exchange couplings and magnons", "method": {"name": "r²SCAN linear response, with a classical Monte Carlo", "program": "The DFT code and UppASD 6.0.2"}, "notes": ["The spins are turned slightly, with all the electrons free to relax, and the energy is mapped on E = −Σ J e·e over pairs of unit vectors, so a positive J favours parallel spins.", "The Curie–Weiss temperature is much rougher than an ordering temperature, and can have the wrong sign where couplings compete.", "A coupling's neighbours are the number of such pairs that an atom of its first site has, on average.", "The remaining notes are on the crystal's structure and ground state.", "r²SCAN can give a metal moments that are too large, or that the real one lacks, and can choose the wrong order."], "values": {"curie_temperature_K": 1050, "mean_field_temperature_K": 1490, "curie_weiss_temperature_K": 1490, "model_keeps_the_order": true, "magnon_bandwidth_meV": 501, "spin_wave_stiffness_meV_Å2": 982, "exchange_stiffness_pJ_per_m": 10, "mean_spins_with_what_they_induce_μB": {"Mn": 2.06}, "chief_couplings": [{"pair": "Mn–Mn", "distance_Å": 3.08, "neighbours": 4, "J_meV": 59.5}, {"pair": "Mn–Mn", "distance_Å": 4.36, "neighbours": 4, "J_meV": 19.7}, {"pair": "Mn–Mn", "distance_Å": 6.17, "neighbours": 4, "J_meV": 12.6}, {"pair": "Mn–Mn", "distance_Å": 9.24, "neighbours": 8, "J_meV": 1.0}]}, "structure": {"cell": {"a": 3.084, "c": 8.142}, "sites": [["Zr", "2g", 0, 0, 0.2365], ["Mn", "1c", 0.5, 0.5, 0], ["Ag", "1d", 0.5, 0.5, 0.5]], "relaxed_in": "r²SCAN", "starting_structure": "a calculated one from the Alexandria database"}, "ground_state": {"method": "r²SCAN", "program": "dft", "energy_above_hull_meV_per_atom": 69, "magnetic_order": "ferrimagnetic"}, "notes_on_the_results": {"notes": ["In this calculation it is a metal. The moment on Zr (0.65 μB) counts as induced, and not as a spin. Induced moments are by Hirshfeld's partitioning.", "All of one atom's couplings add up to: Mn +385 meV. The model fades them out between 12 and 24 Å, and each sum is of the faded ones, though the chief couplings are given whole.", "In the model this order is stable against every small turn, so no spiral, canting or other order lies lower.", "The magnons are from linear spin-wave theory without anisotropy. Their stiffness is the geometric mean of three principal values that run from 450 to 1500 meV Å². The higher magnons would be broadened by the electrons' spin flips.", "The response is on a k-mesh of 1,152 points, with a smearing of 0.1 eV.", "A metal's distant couplings converge slowly. In our test on 142 metals of up to 16 atoms, by the force theorem, a k-mesh 1.5 times as fine, with the couplings faded out by 36 Å, changed the mean-field temperature by a median 1%. It changed those stiffnesses and magnon speeds that we would give as values by a median 3%, and one in ten by over 14%, and it reversed the order's stability against small turns in 9 of the metals."]}, "run_times": {"this_property": ["r²SCAN single point (4 atoms, 196 k-points, spin-polarised, light settings): 7 s on 4 vCPUs (AMD EPYC).", "r²SCAN single point with exchange couplings (4 atoms, 1,152 k-points, spin-polarised): 3.5 min on 4 vCPUs (Intel Xeon).", "UppASD, classical Heisenberg Monte Carlo temperature scan with the model's ground state and spin waves (1 spin and 370 couplings per cell, supercells of some thousands of spins): 5.4 min on 2 vCPUs (AMD EPYC).", "Together these used 26 vCPU-minutes."]}}